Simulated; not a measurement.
{"formula": "Ca3PtIn3Si2", "space_group": "P-62m", "property": "orbital make-up of the electronic states", "method": {"name": "r²SCAN, with Löwdin's projections of the states", "program": "our DFT code", "known_error": "In our tests on 61 crystals, our DFT code and VASP agreed within 0.05 eV on a centre and 1 point on a share nine times in ten, but another choice of orbitals often changes a share by 10 to 60% of itself, and typically moves a centre by 0.1 eV, or by 0.3 for an early metal's d and 0.7 for a metal's p."}, "notes": ["Our DFT code projects the states on free atoms' orbitals, made orthogonal by Löwdin's method, and our own script averages over energy, so counts and shares are approximate.", "A shell's centre is the mean energy of the middle 80% of its filled states, over all its element's atoms, and its marks are the means around their 10% and 90% points. Its count includes its share of the bonds, so a formally empty shell has one too.", "Energies are from the Fermi level, and states are counted down to −12 eV, or −17 for In 5s, In 5p and Si 3p. A shell may have gaps between its marks, so its centre is a mean and needn't be a level. Weight in a distant band can pull a mark far out, and the centre too.", "Densities of states are of both spins, and are converged to about 5%, except beside narrow peaks and in dips. Those at the Fermi level are averaged over about 0.1 eV, so beside a steep edge they take in its tail.", "The rest of the states lies in shells that aren't named, such as most elements' outer s, or in no orbital, as between the atoms. Most metals' empty p shells aren't projected on, so their neighbours' counts and shares take in part of that weight.", "The empty d shell of Ca is projected on for the shares, and not for the counts.", "The d shell of Ca is wide enough to take in part of the neighbours' states, so its weight at the Fermi level can be too high.", "These states are calculated without spin–orbit coupling, which would split In 5p and Pt 5d."], "structure": {"cell": {"a": 7.276, "c": 4.414}, "sites": [["Ca", "3f", 0.4155, 0, 0], ["Pt", "1a", 0, 0, 0], ["In", "3g", 0.7523, 0, 0.5], ["Si", "2d", "1/3", "2/3", 0.5]], "relaxed_in": "r²SCAN", "starting_structure": "a calculated one from the Alexandria database"}, "values": {"filled_shells": {"Pt 5d": {"electrons_per_atom": 9.1, "centre_eV": -3.05, "lower_mark_eV": -4.2, "upper_mark_eV": -2.0}, "In 5s": {"electrons_per_atom": 1.2, "centre_eV": -5.86, "lower_mark_eV": -8.7, "upper_mark_eV": -1.6}, "In 5p": {"electrons_per_atom": 2.4, "centre_eV": -3.02, "lower_mark_eV": -7.5, "upper_mark_eV": -0.4}, "Si 3p": {"electrons_per_atom": 3.6, "centre_eV": -2.01, "lower_mark_eV": -5.1, "upper_mark_eV": -0.5}}, "states_at_the_fermi_level_per_eV_per_atom": 0.26, "mean_states_per_eV_per_atom_in_ranges_from_the_fermi_level": {"−1.5 to 0 eV": 0.5, "−0.3 to 0 eV": 0.4, "0 to 0.3 eV": 0.2, "0 to 1.5 eV": 0.25}, "shares_at_the_fermi_level_percent": {"In 5p": 35, "Ca 3d": 25, "Si 3p": 24, "In 5s": 6, "Pt 5d": 3, "the rest": 7}, "states_at_the_fermi_level_per_eV_per_atom_of_its_element": {"Ca 3d": 0.19, "Pt 5d": 0.079, "In 5s": 0.047, "In 5p": 0.27, "Si 3p": 0.29}}, "ground_state": {"method": "r²SCAN", "program": "our DFT code", "energy_above_hull_meV_per_atom": 83, "magnetic_order": "none"}, "notes_on_the_results": {"notes": ["Within 1.5 eV of the Fermi level the density of states, per eV and atom and averaged over about 0.1 eV, is highest (0.68) at the lower end of that range. Within 1.5 eV of the Fermi level it is lowest (0.073) at +0.65 eV."]}, "run_times": {"this_property": ["Our DFT code, r²SCAN single point with density of states, 2 runs (9 atoms, 288 k-points, 1,815-point k-mesh for the density of states): 22 to 23 s each on 16 vCPUs (AMD EPYC).", "Of these, the runs added for the analysis of the shells (methods run: r²SCAN) used 5.9 vCPU-minutes.", "Of these, the runs added for the analysis of the Fermi level (methods run: r²SCAN) used 6.1 vCPU-minutes.", "A calculation may also rest on runs that weren't added for it."]}}